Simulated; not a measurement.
{"subject": "ZnTe with Na on 1.56% of the Zn sites (2.8×10²⁰ cm⁻³)", "series": ["Dopants on 1.56% of the Zn sites of ZnTe (2.8×10²⁰ cm⁻³)", "Na on Zn in ZnTe"], "host": {"name": "ZnTe", "space_group": "F-43m", "conventional_vectors_ang": {"a": [6.081, 0.0, 0.0], "b": [0.0, 6.081, 0.0], "c": [0.0, 0.0, 6.081]}, "about": "Its lattice was relaxed beforehand in our DFT code, with r²SCAN+rVV10.", "conduction_edge_at": "Γ", "valence_edge_at": "Γ"}, "cell": {"about": "One neutral dopant in a periodic cell with the undoped lattice, so the dopants form an ordered array, all of them substitutional, with no pairs, clusters or compensating defects. It doesn't show whether so much can be dissolved, or how much of it would be active in a real sample. In particular, one neutral dopant can't form a negative DX centre by taking another's electron.", "formula": "Zn63Te64Na", "nearest_dopants_apart_ang": 17.2, "vectors_ang": [[0.0, 12.163, 12.163], [12.163, 0.0, 12.163], [12.163, 12.163, 0.0]]}, "structure": {"method": "r²SCAN in VASP 6.6.1 (our patched build), on a k-mesh of 3×3×3, through Γ, with our own optimiser. PBEsol first relaxed 6 starts with no symmetry in a cell of 64 atoms: the dopant on its site, with its neighbours moved out or in, with a bond broken in either of two ways, and shaken. r²SCAN then relaxed the lowest few there, each with the symmetry that it nearly had, and the best once more with no symmetry and a bond stretched. The lowest, and up to three others that might be lower at this concentration, were then relaxed in this cell. A form with less symmetry is taken only if it's lower by about 0.03 eV. In r²SCAN, a dopant whose valence differs from the replaced atom's began with a moment, and unless one is given lost it, or was lower without it. A hybrid's own relaxation, which wasn't run, might trap a carrier that this leaves free.", "site": "Zn site, beside 4 Te", "point_group": "-43m", "keeps_the_site's_symmetry": true, "dopant's_move_ang": 0.0, "bonds_ang": ["Te 2.837", "Te 2.837", "Te 2.837", "Te 2.837"], "the_replaced_atom's_bonds_ang": ["Te 2.633", "Te 2.633", "Te 2.633", "Te 2.633"], "atoms_near_the_dopant_ang": ["Na 0.000 0.000 0.000", "Te 1.638 -1.638 -1.638", "Te -1.638 1.638 -1.638", "Te -1.638 -1.638 1.638", "Te 1.638 1.638 1.638"]}, "lattice_strain": {"method": "r²SCAN in VASP 6.6.1 (our patched build): the doped cell's stress, less the undoped cell's and corrected for the plane waves' cutoff and the forces left on its atoms, over the host's stiffness. This is the strain that would free the cell, to first order, averaged over the dopant's orientations. It includes the free carriers' own effect. The bands below are at the undoped lattice, and the gap's further change is the undoped host's under this strain, in r²SCAN.", "known_error": "Against measured lattices, for 17 dopants in Si, Ge, diamond, GaAs, GaSb and two oxides, the median error in the strain over the dopants' density was 0.25 Å³, or 9%, with every sign right, which passed our check. In those oxides, Nb's in SrTiO₃ was 1% too large, and Sn's in In₂O₃ 37% too small. It has no layered host.", "mean_linear_strain_percent": 0.137, "linear_strain_over_the_dopants'_density_ang3": 4.93, "gap's_further_change_eV": -0.021}, "bands": {"method": "Each method is a self-consistent run in VASP 6.6.1 (our patched build) on the structure above, with a Gaussian smearing of 0.08 eV and no spin–orbit coupling. Our own script unfolds its orbitals by projecting them on the host's Bloch states. A doped cell's band edge is where most of the weight of the host's edge state has gone, so the dopant's own states may lie in the gap beyond it. Where the dopant splits degenerate states, an edge or valley is the mean of those that fold onto one k-point of the cell. Changes are from the same cell with no dopant, and an edge's own shift is against the mean potential at the cores of the host's atoms beyond the dopant's neighbours. A share on an atom is that of the weight within all the atoms' spheres. Carriers count as free where over half of their orbital (or 35%, if that gives a whole number of them) lies on the host's few states nearest the edge, or nearly all on its nearest dozen, and the edge itself holds some. Two filled orbitals that share one such state evenly count as one. The plane waves reach 430 eV, with the PAW files Na_pv, Te_GW and Zn_GW. The undoped host's Fermi surface for that many carriers comes from fine k-meshes of its primitive cell, in the same method, at 0 K, and gives the rigid bands' values. The unfolded band's shift and slope at 4 pairs of k-points then give the values with the dopant, and those with the same carriers in a uniform background in its place. Those points lie away from the array's Bragg planes, on HSE06's surface for the nearest of 0.5, 1, 2 or 3 carriers in the cell. An ordered array also slows an orbital just by mixing in the host's states that it folds nearby, as a random alloy wouldn't. So the slope is divided by that which the same mixture of up to 14 of the nearest would have in the rigid bands. The Fermi level and the edges keep the array's repulsion between those states, except among nearly level ones, whose mean is taken. The optical mass is ne²/ε₀ωp², with ωp unscreened, so a measured plasma edge lies lower by about √ε∞. It has no enhancement by phonons. None of these functionals has the carriers' dynamical screening, which narrows a real doped crystal's gap, and only the hybrid has part of their exchange. The absorption edge is the lowest vertical transition that the carriers don't block, whether or not it's allowed, with no excitons or band tails. The band that holds no carriers is taken to shift as its edge does. The array folds host states near the valence edge onto each other, and the dopant's self-consistent potential mixes them. The scattering potential is the root-mean-square matrix element between those that first become nearly level, about 0.14 eV from the edge and 0.45 Å⁻¹ apart, times the cell's volume. Where a second band is nearly level at the same wavevector, the mean includes the element with it too, which may be zero by symmetry. In the Born approximation the rate of scattering between them goes as its square. It isn't a mobility, and says nothing of scattering between other states. It's left out where the dopant mixes them strongly with further levels.", "known_error": "The masses missed our check against measured plasma energies: for 10 pairs of host and dopant, HSE06's median error was 32%, and the meta-GGAs' 19 to 34%. In HSE06, Mo in In₂O₃ got no mass, and counts as a miss. P in Ge was within 1%, Sn in In₂O₃ about 10% too light, C in GaAs 45% too heavy, and Nb in SrTiO₃ 65% too light. Two labs' masses for Al in ZnO themselves differ by a factor of 1.8. The rise of the absorption edge, or of the Fermi level over the valence edge, missed our check: for 10 donors in oxides and GaN, HSE06's was always above the measured one, by a median of 0.24 eV, or 82%, and the meta-GGAs' by 0.23 to 0.29 eV. It had the right order in 39 of the 41 pairs of one lab's samples that differ by over 0.05 eV. The gap's narrowing by carriers missed our check: for Si in β-Ga₂O₃ and Zn in GaAs, HSE06 gave only about 12% of that inferred from measurements, and the meta-GGAs about 5%. In our tests on F in ZnO and Al in Si, a cutoff of 620 eV with finer grids moved the meta-GGAs' change of gap, Fermi level and mass by at most 1%. For Al in 54 atoms of Si, a finer k-mesh moved HSE06's by 3%, 1% and under 1%. The array's shape matters. For 147 dopants in two shapes of cell, scaled to one concentration, r²SCAN's change of gap differed by a median of 0.012 eV (28% of it), and for one in ten by over 0.04 eV, or more than its own size. Between two shapes of cell, for 120 donors and acceptors in r²SCAN, the dopant's effect on the Fermi level differed by a median of 0.006 eV (2% of its depth), and for one in ten by over 0.04 eV (9%). Its effect on the mass differed by under 4% of the mass for nine in ten. ", "r²SCAN, a meta-GGA": {"k_mesh": "3×3×3, through Γ", "spin": "It was started with a moment, and lost it.", "outcome": "Each dopant gives 1 free hole to the host's valence band, or 2.8×10²⁰ cm⁻³.", "undoped_gap_eV": 1.861, "gap_change_eV": -0.016, "conduction_edge": {"shift_eV": 0.032, "weight_kept_percent": 96, "on_the_dopant_percent": 0.0}, "valence_edge": {"shift_eV": 0.048, "weight_kept_percent": 93, "on_the_dopant_percent": 0.1}, "next_valleys": [{"band": "conduction", "at": "L", "from_the_edge_when_undoped_eV": 0.355, "change_eV": -0.002}], "free_holes": {"with_the_dopant": {"fermi_level_below_the_valence_edge_eV": 0.093, "fermi_level_below_the_conduction_edge_eV": 1.938, "absorption_edge's_rise_eV": 0.155, "optical_mass_in_electron_masses": 0.554, "unscreened_plasma_energy_eV": 0.832}, "undoped_in_a_uniform_background": {"gap_change_eV": 0.005, "fermi_level_below_the_valence_edge_eV": 0.102, "absorption_edge's_rise_eV": 0.184, "optical_mass_in_electron_masses": 0.498, "unscreened_plasma_energy_eV": 0.877}, "undoped_with_rigid_bands": {"fermi_level_below_the_valence_edge_eV": 0.102, "absorption_edge's_rise_eV": 0.179, "optical_mass_in_electron_masses": 0.497, "unscreened_plasma_energy_eV": 0.878, "states_at_the_fermi_level_per_eV_cm3": 4.2e+21}, "rigid_bands'_change_with_spin_orbit_coupling": {"fermi_level's_depth_eV": 0.095, "optical_mass_percent": 7}}, "band_at_the_fermi_surface": {"slope_over_the_undoped_band's": 0.9, "at_each_pair_of_k_points": [0.9, 0.9, 0.9, 0.9], "with_only_the_seven_nearest_put_down_to_the_array": 0.9, "with_the_array's_own_slowing": 0.85, "weight_kept_percent": 87, "on_the_dopant_percent": 0.2, "on_the_replaced_atom_when_undoped_percent": 0.3}, "scattering_potential_for_holes_eV_ang3": 24.0}, "TASK, a meta-GGA made for band gaps": {"k_mesh": "3×3×3, through Γ", "spin": "It was started with a moment, and lost it.", "outcome": "Each dopant gives 1 free hole to the host's valence band, or 2.8×10²⁰ cm⁻³.", "undoped_gap_eV": 2.624, "gap_change_eV": -0.019, "conduction_edge": {"shift_eV": 0.028, "weight_kept_percent": 95, "on_the_dopant_percent": 0.0}, "valence_edge": {"shift_eV": 0.047, "weight_kept_percent": 93, "on_the_dopant_percent": 0.1}, "next_valleys": [{"band": "conduction", "at": "L", "from_the_edge_when_undoped_eV": 0.262, "change_eV": 0.001}], "free_holes": {"with_the_dopant": {"fermi_level_below_the_valence_edge_eV": 0.095, "fermi_level_below_the_conduction_edge_eV": 2.7, "absorption_edge's_rise_eV": 0.148, "optical_mass_in_electron_masses": 0.557, "unscreened_plasma_energy_eV": 0.83}, "undoped_in_a_uniform_background": {"gap_change_eV": 0.0, "fermi_level_below_the_valence_edge_eV": 0.104, "absorption_edge's_rise_eV": 0.176, "optical_mass_in_electron_masses": 0.497, "unscreened_plasma_energy_eV": 0.878}, "undoped_with_rigid_bands": {"fermi_level_below_the_valence_edge_eV": 0.104, "absorption_edge's_rise_eV": 0.177, "optical_mass_in_electron_masses": 0.497, "unscreened_plasma_energy_eV": 0.878, "states_at_the_fermi_level_per_eV_cm3": 4.1e+21}}, "band_at_the_fermi_surface": {"slope_over_the_undoped_band's": 0.89, "at_each_pair_of_k_points": [0.9, 0.89, 0.89, 0.89], "with_only_the_seven_nearest_put_down_to_the_array": 0.9, "with_the_array's_own_slowing": 0.85, "weight_kept_percent": 87, "on_the_dopant_percent": 0.1, "on_the_replaced_atom_when_undoped_percent": 0.3}, "scattering_potential_for_holes_eV_ang3": 23.0}, "LAK, a meta-GGA made for gaps and bonding": {"k_mesh": "3×3×3, through Γ", "spin": "It was started with a moment, and lost it.", "outcome": "Each dopant gives 1 free hole to the host's valence band, or 2.8×10²⁰ cm⁻³.", "undoped_gap_eV": 2.135, "gap_change_eV": -0.021, "conduction_edge": {"shift_eV": 0.027, "weight_kept_percent": 96, "on_the_dopant_percent": 0.0}, "valence_edge": {"shift_eV": 0.049, "weight_kept_percent": 93, "on_the_dopant_percent": 0.1}, "next_valleys": [{"band": "conduction", "at": "L", "from_the_edge_when_undoped_eV": 0.255, "change_eV": 0.002}], "free_holes": {"with_the_dopant": {"fermi_level_below_the_valence_edge_eV": 0.094, "fermi_level_below_the_conduction_edge_eV": 2.207, "absorption_edge's_rise_eV": 0.149, "optical_mass_in_electron_masses": 0.56, "unscreened_plasma_energy_eV": 0.827}, "undoped_in_a_uniform_background": {"gap_change_eV": 0.001, "fermi_level_below_the_valence_edge_eV": 0.102, "absorption_edge's_rise_eV": 0.18, "optical_mass_in_electron_masses": 0.506, "unscreened_plasma_energy_eV": 0.87}, "undoped_with_rigid_bands": {"fermi_level_below_the_valence_edge_eV": 0.102, "absorption_edge's_rise_eV": 0.179, "optical_mass_in_electron_masses": 0.505, "unscreened_plasma_energy_eV": 0.871, "states_at_the_fermi_level_per_eV_cm3": 4.2e+21}}, "band_at_the_fermi_surface": {"slope_over_the_undoped_band's": 0.9, "at_each_pair_of_k_points": [0.91, 0.9, 0.9, 0.9], "with_only_the_seven_nearest_put_down_to_the_array": 0.91, "with_the_array's_own_slowing": 0.86, "weight_kept_percent": 88, "on_the_dopant_percent": 0.2, "on_the_replaced_atom_when_undoped_percent": 0.3}, "scattering_potential_for_holes_eV_ang3": 24.0}, "no_result": {"HSE06": "It wasn't run in this cell."}, "agreement": "The methods agree on the number of free carriers. At the undoped lattice the gap narrows in r²SCAN, TASK and LAK. Against the rigid bands', the optical mass rises in r²SCAN, TASK and LAK."}, "run_times": ["PBEsol relaxation of a doped cell in VASP, 6 runs (64 atoms): 331 to 1,094 s each on 16 vCPUs (AMD EPYC, Intel Xeon).", "r²SCAN relaxation of a doped cell in VASP, 5 runs (64 to 128 atoms): 1,311 to 9,701 s each on 32 vCPUs (AMD EPYC, Intel Xeon).", "r²SCAN bands of the doped cell in VASP, 2 runs (128 atoms): 3,656 to 11,106 s each on 32 vCPUs (AMD EPYC, Intel Xeon).", "r²SCAN relaxation of a doped cell in VASP (128 atoms): 6,332 s on 60 vCPUs (Intel Xeon).", "r²SCAN bands of the undoped cell in VASP (128 atoms): 4,540 s on 32 vCPUs (AMD EPYC).", "r²SCAN bands of the undoped cell with carriers in a uniform background in VASP (128 atoms): 3,368 s on 32 vCPUs (AMD EPYC).", "TASK bands of the doped cell in VASP (128 atoms): 14,260 s on 32 vCPUs (AMD EPYC).", "TASK bands of the undoped cell in VASP (128 atoms): 17,679 s on 32 vCPUs (AMD EPYC).", "TASK bands of the undoped cell with carriers in a uniform background in VASP (128 atoms): 21,939 s on 32 vCPUs (AMD EPYC).", "LAK bands of the doped cell in VASP (128 atoms): 11,952 s on 32 vCPUs (AMD EPYC).", "LAK bands of the undoped cell in VASP (128 atoms): 4,153 s on 32 vCPUs (AMD EPYC).", "LAK bands of the undoped cell with carriers in a uniform background in VASP (128 atoms): 3,407 s on 32 vCPUs (AMD EPYC).", "r²SCAN stress of the doped cell in VASP (128 atoms): 9,930 s on 60 vCPUs (Intel Xeon).", "r²SCAN stress of the undoped cell in VASP (128 atoms): 4,585 s on 60 vCPUs (Intel Xeon)."]}